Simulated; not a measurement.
{"formula": "BiVO4", "space_group": "I4_1/amd", "property": "relaxed structure and ground state", "method": {"name": "rev-vdW-DF2", "program": "VASP 6.6.1", "in_general": "The crystal is relaxed with density functional theory in VASP, a plane-wave PAW code, using rev-vdW-DF2, a nonlocal van der Waals functional, with spin. DFT starts from a learned potential's guess (PET-MAD or PET-OMat) where that lies near the starting structure, and from the starting structure too where the guess goes far. A few collinear magnetic orders are tried wherever a moment survives, and the relaxation keeps the starting symmetry unless such an order lowers it. All this is at 0 K, for perfectly ordered crystals, without zero-point energy, spin–orbit coupling or a Hubbard U. VASP gives the energies, forces and stresses, and our own optimiser moves the atoms and the cell, with the stress corrected for the finite cutoff.", "caveats": ["Spin–orbit coupling, which is left out, may narrow this gap. In our tests on 266 insulators with bismuth, pooled over methods from PBE and r²SCAN to hybrids and G₀W₀, it took 0.45 eV off the gap in the median, and up to 1.7."]}, "structure": {"origin_choice": 2, "cell": {"a": 7.336, "c": 6.465}, "sites": [["Bi", "4a", 0, 0.75, 0.125], ["V", "4b", 0, 0.25, 0.375], ["O", "16h", 0, 0.0686, 0.2059]], "relaxed_in": "rev-vdW-DF2", "starting_structure": "a measured one from the Crystallography Open Database", "before_relaxation": {"space_group": "I4_1/amd", "origin_choice": 2, "cell": {"a": 7.303, "c": 6.584}, "sites": [["Bi", "4a", 0, 0.75, 0.125], ["V", "4b", 0, 0.25, 0.375], ["O", "16h", 0, 0.072, 0.208]]}}, "values": {"volume_Å3_per_atom": 14.5, "density_g_per_cm3": 6.18, "formation_energy_eV_per_atom": -2.096, "band_gap_eV": 2.61, "least_direct_gap_eV": 2.61, "magnetic_order": "none"}, "measured": ["Measured at an unlisted temperature: a = 7.303 Å and c = 6.584 Å (Neues Jahrbuch für Mineralogie, Monatshefte, page 151, 1981; COD 9011741). The relaxed volume is 0.9% smaller. In the measured cell, the relaxed fractional coordinates put every atom within 0.03 Å of its measured place."], "notes_on_the_results": {"notes": ["Relaxed BiVO₄: space group I4_1/amd, 12 atoms in the primitive cell, 14.50 Å³ per atom, 6.18 g/cm³", "Neighbours: Bi has 8 O (4 at 2.39 and 4 at 2.52 Å) [distorted BiO₈ triangular dodecahedron]. V has 4 O at 1.72 Å [VO₄ tetrahedron, angles 101 to 114°]. O has 1 V at 1.72 Å and 2 Bi at 2.39 and 2.52 Å. The shortest Bi–V distance is 3.23 Å.", "Formation energy: −2.096 eV per atom, from rhombohedral Bi (space group R-3m), bcc V (space group Im-3m) and O₂ molecules.", "Magnetism: no moments survive from a start with parallel spins.", "Band gap (rev-vdW-DF2): 2.61 eV, direct, at a point near k = (0, 0, 0.66). Spin–orbit coupling, which is left out, may narrow this gap. In our tests on 266 insulators with bismuth, pooled over methods from PBE and r²SCAN to hybrids and G₀W₀, it took 0.45 eV off the gap in the median, and up to 1.7. Here k is in the reciprocal axes of the conventional cell."]}, "run_times": {"this_calculation": ["VASP, rev-vdW-DF2 single point, 2 runs (12 atoms): 43 s (3×3×3 k-mesh, spin-polarised, light settings) and 61 s (5×5×5 k-mesh) on 16 vCPUs (AMD EPYC).", "The learned potential PET-OMat, finite-difference Hessian to precondition DFT's relaxation (12 atoms): 10 s on 4 vCPUs (AMD EPYC).", "VASP, rev-vdW-DF2 relaxation (12 atoms, 3×3×3 k-mesh, 4 steps): 2.3 min on 16 vCPUs (AMD EPYC).", "VASP, rev-vdW-DF2 single point with band energies (12 atoms, 45 k-points, bands at 197 k-points): 4.0 min on 16 vCPUs (AMD EPYC).", "Together these used 2.1 vCPU-hours."]}}